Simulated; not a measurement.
{"formula": "CuFeSe2", "space_group": "P-42m", "property": "phonon spectrum", "method": {"name": "harmonic phonons by finite displacements in r²SCAN", "program": "The DFT code for the forces and phonopy 4.13 for the interpolation, with our own scripts for the force constants and sums", "known_error": "In our tests of r²SCAN on magnetic insulators, mostly with a U, the highest optical frequency at Γ, without any longitudinal shift, was typically 1% from the measured one and at worst 35% (17 crystals), and the entropy, which lacks the spins' part, up to 22% too low (4)."}, "notes": ["The force constants are from frozen waves at 6 distinct wavevectors, on a superlattice that is at least 10 Å across.", "The LO–TO splitting is from Born charges and ε∞ found by perturbation theory with PBEsol+U, on the crystal as relaxed in PBEsol+U, with a U of 3.5 eV on Fe, so the longitudinal modes and the highest frequency are less sure than the rest.", "The optical frequencies at Γ are without the shift of the longitudinal modes.", "The sums over the modes are given whether or not the crystal survives to each temperature, and leave out anharmonicity, thermal expansion and the spins' part.", "An instability between the calculated wavevectors could be missed, as could a weak one to a uniform strain.", "The Debye temperature is that of a Debye spectrum with the same mean frequency, and can lie far from the usual one, which rests on the sound waves.", "The dispersion's lines are in the reciprocal axes of the conventional cell, and run from Γ up to the wave that doubles the primitive cell. A point with * is interpolated, which is least sure for the lowest branches, and can make a real mode imaginary. At ζ = 0 the longitudinal modes have their shift for that direction.", "The remaining notes are on the crystal's structure and ground state.", "A real form can lie above another if it is made at high pressure or temperature. DFT can also misrank two forms, as r²SCAN puts rutile above anatase, and hcp Co above bcc.", "r²SCAN's large moments can open a gap in a chalcogenide or pnictide of Fe, Co or Ni that is really a metal, as FeSe is, though a real gap may also be over twice as wide.", "r²SCAN can choose the wrong magnetic order, or give one to a crystal that really has none."], "caution": "The crystal's structure or ground state is in some doubt; see the notes after the results.", "values": {"has_imaginary_modes": false, "highest_frequency_cm-1": 265, "optical_frequencies_at_gamma_cm-1": [72, 72, 81, 88, 113, 113, 122, 139, 139, 176, 181, 181, 187, 191, 194, 236, 248, 248, 256, 256, 256], "highest_longitudinal_frequency_at_gamma_cm-1": 265, "frequencies_at_zone_boundary_cm-1": {"Z": [44, 44, 65, 65, 65, 88, 92, 115, 115, 115, 138, 138, 172, 174, 179, 179, 190, 193, 239, 246, 246, 256, 256, 261], "X": [45, 46, 67, 68, 73, 84, 85, 117, 125, 128, 128, 135, 169, 178, 179, 180, 192, 194, 241, 245, 250, 255, 259, 264], "R": [46, 58, 65, 72, 74, 77, 78, 123, 124, 126, 128, 137, 172, 176, 178, 183, 189, 189, 242, 243, 253, 255, 256, 260], "M": [52, 62, 62, 64, 80, 80, 87, 95, 130, 130, 134, 135, 168, 178, 178, 190, 190, 198, 247, 250, 251, 254, 254, 256], "A": [54, 54, 57, 58, 68, 72, 72, 92, 131, 131, 134, 138, 182, 182, 182, 188, 194, 194, 248, 250, 251, 252, 252, 257]}, "dispersion_cm-1": {"(ζ, 0, 0)": {"ζ = 0": [0, 0, 0, 72, 73, 81, 88, 113, 113, 122, 139, 139, 176, 181, 182, 187, 191, 194, 236, 248, 253, 256, 256, 265], "ζ = 1/8*": [14, 16, 27, 71, 74, 81, 87, 114, 114, 123, 139, 139, 174, 181, 182, 186, 192, 193, 237, 248, 254, 254, 256, 265], "ζ = 1/4*": [28, 30, 51, 69, 76, 80, 84, 115, 117, 125, 137, 137, 171, 180, 181, 185, 191, 193, 238, 249, 252, 256, 256, 265], "ζ = 3/8*": [39, 42, 66, 68, 74, 80, 84, 116, 120, 127, 133, 136, 169, 179, 179, 182, 192, 194, 239, 247, 250, 255, 258, 264], "ζ = 1/2": [45, 46, 67, 68, 73, 84, 85, 117, 125, 128, 128, 135, 169, 178, 179, 180, 192, 194, 241, 245, 250, 255, 259, 264]}, "(ζ, ζ, 0)": {"ζ = 0": [0, 0, 0, 72, 73, 81, 88, 113, 113, 122, 139, 139, 176, 181, 182, 187, 191, 194, 236, 248, 253, 256, 256, 265], "ζ = 1/8*": [22, 22, 37, 72, 73, 82, 85, 114, 115, 124, 137, 139, 173, 181, 182, 187, 191, 192, 237, 249, 253, 254, 257, 264], "ζ = 1/4*": [40, 42, 60, 70, 74, 79, 84, 112, 121, 127, 133, 138, 170, 179, 180, 187, 189, 195, 241, 249, 250, 253, 257, 262], "ζ = 3/8*": [52, 58, 63, 63, 78, 79, 86, 103, 127, 130, 132, 136, 168, 178, 178, 188, 189, 198, 247, 248, 250, 253, 255, 259], "ζ = 1/2": [52, 62, 62, 64, 80, 80, 87, 95, 130, 130, 134, 135, 168, 178, 178, 190, 190, 198, 247, 250, 251, 254, 254, 256]}, "(0, 0, ζ)": {"ζ = 0": [0, 0, 0, 72, 72, 81, 88, 113, 113, 123, 139, 139, 176, 181, 181, 187, 191, 194, 236, 248, 248, 256, 256, 259], "ζ = 1/8*": [15, 15, 24, 72, 72, 82, 88, 113, 113, 122, 139, 139, 175, 181, 181, 184, 192, 193, 237, 248, 248, 256, 256, 260], "ζ = 1/4*": [29, 29, 45, 70, 70, 86, 88, 114, 114, 120, 139, 139, 174, 180, 180, 180, 192, 193, 238, 247, 247, 256, 256, 260], "ζ = 3/8*": [39, 39, 60, 67, 67, 88, 90, 115, 115, 117, 138, 138, 173, 175, 180, 180, 191, 193, 239, 246, 246, 256, 256, 261], "ζ = 1/2": [44, 44, 65, 65, 65, 88, 92, 115, 115, 115, 138, 138, 172, 174, 179, 179, 190, 193, 239, 246, 246, 256, 256, 261]}}, "density_of_states": {"bin_width_cm-1": 20, "percent_of_modes": [0, 2, 8, 15, 5, 5, 15, 0, 11, 14, 0, 1, 22, 2]}, "mean_frequency_cm-1": 154, "mean_frequency_by_element_cm-1": {"Cu": 124, "Fe": 194, "Se": 149}, "debye_temperature_of_the_mean_frequency_K": 295, "widest_gap_cm-1": 38, "branch_groups": [{"branches": 12, "range_cm-1": [0, 139], "kinetic_energy_percent": {"Se": 47, "Cu": 36, "Fe": 18}}, {"branches": 6, "range_cm-1": [168, 198], "kinetic_energy_percent": {"Se": 72, "Cu": 26}}, {"branches": 6, "range_cm-1": [236, 265], "kinetic_energy_percent": {"Fe": 63, "Se": 35}}], "zero_point_energy_meV_per_atom": 28.6, "vibrational_free_energy_meV_per_atom": {"50 K": 28, "100 K": 23, "200 K": 1, "298 K": -31, "600 K": -175, "1000 K": -425}, "vibrational_entropy_J_per_K_mol_atoms": {"50 K": 4.9, "100 K": 13.6, "200 K": 27.3, "298 K": 36.5, "600 K": 53.4, "1000 K": 66.1}, "isochoric_heat_capacity_J_per_K_mol_atoms": {"50 K": 8.5, "100 K": 16.6, "200 K": 22.2, "298 K": 23.6, "600 K": 24.6, "1000 K": 24.8}, "isochoric_specific_heat_at_298_K_J_per_g_K": 0.341, "mean_on_site_force_constant_N_per_m": {"Cu": 68, "Fe": 144, "Se": 125}, "rms_displacement_along_one_axis_at_298_K_Å": {"Cu": 0.125, "Fe": 0.106, "Se": 0.107}, "rms_displacement_along_one_axis_at_0_K_Å": {"Cu": 0.052, "Fe": 0.047, "Se": 0.044}, "rms_displacement_by_axis_at_298_K_Å": {"Cu": {"c": 0.126, "perpendicular to c": 0.125}, "Fe": {"c": 0.116, "perpendicular to c": 0.101}, "Se": {"c": 0.109, "perpendicular to c": 0.106}}}, "structure": {"cell": {"a": 5.53, "c": 5.45}, "sites": [["Cu", "1a", 0, 0, 0], ["Cu", "1c", 0, 0, 0.5], ["Fe", "2e", 0.5, 0, 0], ["Se", "4n", 0.2599, 0.2599, 0.2549]], "relaxed_in": "r²SCAN", "starting_structure": "a measured one from the Crystallography Open Database"}, "ground_state": {"method": "r²SCAN", "program": "dft", "energy_above_hull_meV_per_atom": 25, "magnetic_order": "antiferromagnetic"}, "notes_on_the_results": {"notes": ["The zone's boundary is listed only where a wave doubles the cell. The softest mode there has 55% of its kinetic energy on Se, 24% on Fe and 21% on Cu, and moves the atoms mostly perpendicular to c.", "The forces are those of its calculated antiferromagnetic order at 0 K.", "The remaining notes are on the crystal's structure and ground state.", "The crystal's relaxation began in space group P-42c with 16 atoms in the primitive cell, and ended within 0.03 Å of the higher symmetry of space group P-42m.", "The crystal lies 25 meV per atom above another structure of this formula, one from our own calculations in space group P-42m too but with its atoms arranged differently."]}, "run_times": {"this_property": ["r²SCAN single point, 38 runs (spin-polarised): from 45 s (16 atoms, 192 k-points) to 5.1 min (32 atoms, 96 k-points) on 16 vCPUs (AMD EPYC), summing to 2.1 h.", "PBEsol+U single point, 6 runs (16 atoms, spin-polarised): from 14 s (16 k-points, light settings) to 75 s (128 k-points) on 4 vCPUs (AMD EPYC), summing to 3.0 min.", "PBEsol+U relaxation (16 atoms, 64 k-points, spin-polarised, 7 steps): 40 s on 16 vCPUs (AMD EPYC).", "PBEsol+U search for the lowest filling of the orbitals (16 atoms, 8 k-points, spin-polarised, light settings): 14 s on 4 vCPUs (AMD EPYC).", "PBEsol+U single point with band energies (16 atoms, 128 k-points, bands at 63 k-points, spin-polarised): 48 s on 16 vCPUs (AMD EPYC).", "PBEsol+U single point with band energies (16 atoms, 128 k-points, bands at 14 k-points, spin-polarised): 75 s on 4 vCPUs (AMD EPYC).", "PBEsol+U DFPT permittivity and Born charges with their ground state (16 atoms, 128 k-points, 400-point k-mesh for the field's response in a reduced basis, spin-polarised): 18 min on 32 vCPUs (AMD EPYC).", "phonopy, phonon spectrum and thermal properties from given force constants (8 atoms): 1 s on 4 vCPUs (Intel Xeon).", "phonopy, phonon density of states from given force constants (8 atoms): 1 s on 4 vCPUs (Intel Xeon).", "phonopy, phonon dispersion from given force constants (8 atoms): 1 s on 4 vCPUs (Intel Xeon).", "Together these used 44 vCPU-hours."]}}